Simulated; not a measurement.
{"formula": "K2Be3Se4", "space_group": "P2/c", "property": "electric field gradients and quadrupole couplings", "method": {"name": "r²SCAN", "program": "dft", "known_error": "In our tests on 74 crystals, 83 quadrupole couplings of various elements lay typically 10% from the measured ones, and within 25% four times in five, though small ones can be far off."}, "notes": ["The gradients are for atoms at rest. Vzz is the tensor's principal value of largest size. A coupling is the size of eQVzz/h, for the isotope's tabulated quadrupole moment Q (Stone, IAEA, INDC(NDS)-0833, 2021). A site's number counts its element's sites in the structure's order.", "The remaining notes are on the crystal's structure and ground state.", "The gap in r²SCAN is typically 20 to 30% too narrow, by our tests."], "caution": "Some of these results are doubtful; see the notes after them.", "structure": {"cell": {"a": 7.208, "b": 5.452, "c": 10.754, "beta": 111.86}, "sites": [["K", "2a", 0, 0, 0], ["K", "2e", 0, 0.4841, 0.25], ["Be", "2f", 0.5, 0.7495, 0.25], ["Be", "4g", 0.5001, 0.2498, 0.0134], ["Se", "4g", 0.3117, 0.0217, 0.8336], ["Se", "4g", 0.312, 0.4796, 0.5726]], "relaxed_in": "r²SCAN", "starting_structure": "a guess, made by putting other elements into another crystal's structure, and relaxing or resizing it with learned potentials"}, "values": {"sites": {"K1": {"Vzz_1e21_V_per_m2": -1.13, "asymmetry": 0.65, "Vzz_axis": "at 43° to its shortest bond (to Se)", "isotope": "39K", "quadrupole_coupling_size_MHz": 1.65, "highest_NQR_line_MHz": 0.879}, "K2": {"Vzz_1e21_V_per_m2": -1.05, "asymmetry": 0.02, "Vzz_axis": "at 27° to its shortest bond (to Se)", "isotope": "39K", "quadrupole_coupling_size_MHz": 1.54, "highest_NQR_line_MHz": 0.769}, "Be1": {"Vzz_1e21_V_per_m2": -0.056, "asymmetry": 0.89, "isotope": "9Be", "quadrupole_coupling_size_MHz": 0.071, "highest_NQR_line_MHz": 0.04}, "Be2": {"Vzz_1e21_V_per_m2": 0.044, "asymmetry": 1.0, "isotope": "9Be", "quadrupole_coupling_size_MHz": 0.057, "highest_NQR_line_MHz": 0.033}, "Se1": {"Vzz_1e21_V_per_m2": -7.89, "asymmetry": 0.62}, "Se2": {"Vzz_1e21_V_per_m2": -7.81, "asymmetry": 0.58}}}, "ground_state": {"method": "r²SCAN", "program": "dft", "energy_above_hull_meV_per_atom": 0, "magnetic_order": "none"}, "notes_on_the_results": {"notes": ["Where the asymmetry is near 1, Vzz's sign and axis say little."]}, "run_times": {"this_property": ["r²SCAN single point with electric field gradients (18 atoms, 96 k-points): 8 s on 16 vCPUs (Intel Xeon)."]}}